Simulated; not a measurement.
{"formula": "VFe4", "space_group": "I4/m", "property": "optical response and colour of a metal", "method": {"name": "r²SCAN", "program": "dft", "known_error": "In our tests on 21 metals, its reflectance near 633 nm missed the measured one by 4 percentage points in the median, but by 19 to 28 in copper, TiN and AuAl₂, and in an earlier test by 38 in VN."}, "notes": ["The spectrum is that of independent particles, without local fields or spin–orbit coupling. The free electrons' damping isn't calculated, but taken as 0.1 eV. The transitions between bands are smeared by 0.1 eV, and their lifetimes, which would smooth peaks and dips, are left out.", "A reflectance is a flat surface's at normal incidence, and the colour is that of its mirror reflection in daylight. They and ε are means over polarisations. The film is free-standing and has that mean ε, and the sunlight is AM1.5G. The sphere is far smaller than the wavelength, and a value for a range is a mean over photon energy. The dip is the lowest clear local minimum from 390 to 750 nm, and its place is only rough.", "These are the figures of the magnetic order that is given, and can change much with that order. The plasma energy and colour can be far off if the moments are false.", "The lowest plasmon is taken as the first energy at which ε₁ rises through zero with an ε₂ under 2, or under 5 if that zero is sharp. The strongest peak of energy loss can lie far higher.", "The remaining notes are on the crystal's structure and ground state.", "r²SCAN puts the magnetic metals Cr, Fe and Co too low in energy beside many of their compounds, so one that has been made can seem unstable, most of all where that element is among its competing phases.", "r²SCAN can give a metal moments that are too large, or that the real one lacks, and can choose the wrong order."], "values": {"unscreened_plasma_energy_of_free_electrons_eV": 4.45, "least_unscreened_plasma_energy_over_polarisations_eV": 4.14, "polarisation_of_plasmon_and_onset": "none, as they are those of the mean ε", "lowest_plasmon_eV": 7.17, "interband_onset_eV": null, "reflectance_percent": {"450 nm": 51, "550 nm": 54, "633 nm": 52, "650 nm": 52}, "permittivity_at_633_nm": {"ε1": 7.1, "ε2": 23}, "dip_in_reflectance": {"wavelength_nm": 450, "reflectance_percent": 51}, "interband_ε2": {"0.5 eV": 47, "0.75 eV": 48, "1 eV": 40, "1.25 eV": 27, "1.5 eV": 24, "2 eV": 23, "3 eV": 24, "5 eV": 7.1}, "colour_CIELAB": {"L*": 78, "a*": -1, "b*": 2, "C*": 2}, "sunlight_absorbed_by_an_opaque_piece_percent": 42, "daylight_through_a_10_nm_film_percent": 18, "width_of_hyperbolic_range_eV": 0.0, "absorption_of_a_small_sphere_in_water_um2_per_um3": {"400 to 700 nm": 10, "700 to 1350 nm": 5.1}, "mean_interband_ε2_from_800_to_2500_nm": 37}, "structure": {"cell": {"a": 6.412, "c": 2.909}, "sites": [["V", "2a", 0, 0, 0], ["Fe", "8h", 0.1976, 0.3996, 0]], "relaxed_in": "r²SCAN", "starting_structure": "a calculated one from the Alexandria database"}, "ground_state": {"method": "r²SCAN", "program": "dft", "energy_above_hull_meV_per_atom": 9, "magnetic_order": "ferrimagnetic"}, "notes_on_the_results": {"notes": ["The free electrons' plasma energy is 4.45 eV (4.6 across c and 4.1 along c). The mean ε₁ first rises through zero at 1.35 eV, but with an ε₂ of 26 that is too damped to count as a plasmon. The lowest zero that is sharp, or has little loss, is the plasmon at 7.17 eV. By axis, the lowest plasmons are: 7.22 eV (a zero at 1.33 eV is too damped) across c and 7.11 eV (a zero at 0.80 eV is too damped) along c.", "Up to 8 eV, the mean ε₂ of the transitions between bands has local peaks of 27 at 3.3 eV and 6.3 at 7.6 eV. It is already over 1 at 0.3 eV, the lowest energy that is looked at, so no onset is given. A clear window, in which it stays under 1 just above the plasmon, is looked for only where the plasmon lies under 5 eV.", "At 633 nm, depending on the polarisation, it reflects 51% across c and 54% along c, a contrast of 2 points by the unrounded values.", "The absorption of a small sphere of it in water has no strong, clear peak between 0.5 and 5 eV, but rises to 57 μm² per μm³ by 5 eV. The sphere's plasmon needs ε₁ near −3.5 and a small ε₂.", "From 7.11 eV to 7.21 eV, ε₁ is negative for one polarisation and positive for another, and that is the widest of several such stretches. But to count as hyperbolic it has to be larger in size than ε₂ in both, and no such range is 0.05 eV wide. Within that stretch it comes nearest at 7.15 eV, where ε is −0.38 + 2.6i across c and 0.33 + 2.6i along c."]}, "run_times": {"this_property": ["r²SCAN single point with independent-particle optics (5 atoms, 1,536 k-points, 89 bands, k·p interpolation between the k-points, spin-polarised): 2.6 min on 4 vCPUs (AMD EPYC)."]}}